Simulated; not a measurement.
{"step": "CH3CH(CH3)NCCHN* → CH3C(CH3)NCCHN* + H*", "face": "CoAl(110)", "about": "Part of a network of reactions for the thermal atomic layer deposition of CoAl on itself. The slab was cut from the crystal at rev-vdW-DF2's lattice (a = 2.839 Å), and is 6.2 Å thick, with its lowest 50% of atoms held and Al and Co outermost. It's the face that NiAl and RhAl have lowest in rev-vdW-DF2, and its surface energy is 5% above that of CoAl's own lowest, (210), at the middle of the film's range of chemical potentials. In rev-vdW-DF2's tests of this slab with Cl, CO and an adatom, a finer k-mesh than the energies' moved an energy of adsorption by up to 0.02 eV (0.8%), a wider cell (where the site was the same) by 0.006 eV (0.3%), and more held layers by 0.04 eV (1.9%), where the percentages are of those energies' mean size. The clean slab has no moment in rev-vdW-DF2, but r²SCAN+rVV10 has a magnetic state that is 41 meV an atom lower, which isn't used.", "method": "Plane-wave PAW DFT in our DFT code. rev-vdW-DF2 made the structures and vibrations, from starts that learned potentials proposed, and r²SCAN+rVV10, optB88-vdW and RPBE are single points on those structures. optB88-vdW is close kin to rev-vdW-DF2, so their agreement shows little, and RPBE has no dispersion, so it binds large fragments too weakly. A star marks what is adsorbed. Each fragment is alone in its cell on a clean face, where a film that grows is crowded and rough. Energies are electronic, with no zero-point energy unless they say so. The slab is Al32Co32, with its lowest 32 atoms held, in a cell of 0.91 nm² by 25 Å, with a dipole correction. Its k-mesh is 2×2 shifted for structures and 3×3 shifted for energies, which are extrapolated from a Gaussian smearing of 0.2 eV. Each energy had a search for lower electronic states. rev-vdW-DF2's also tested for a magnet, and the other methods have spin only where it found one. Wavenumbers are with the slab held still, so by the reduced mass the stretch of a bond to one of its atoms is too low, by up to about half where that atom is much the lighter. Reactants and products are each at their lowest found, and apart, from runs that aren't among those timed here. Atoms count as bonded within 1.22 times the sum of their covalent radii plus 0.1 Å, and hollows of different stacking aren't told apart.", "search": "The learned potential PET-MAD began 18 scans and 40 guesses with the bonds half made, and refined the lowest, which it also tried at 24 other places. Another learned potential climbed from 32 copies of the lowest tops. DFT tried 3 of the lowest paths, and a lower one may exist. Moves between sites and conformers are taken to be faster than the step. One calculator jumped between all these structures, which is the likely cause of any warning on its trajectory's energy.", "known_errors": ["Against 15 barriers of small molecules on Ru, Rh, Ir and NiAl, derived from measurements (three are those of functionals that match molecular beams, one of them RPBE), the mean absolute error was 0.41 eV (46% of the mean size) in rev-vdW-DF2, 0.50 (55%) in r²SCAN+rVV10, 0.35 (39%) in optB88-vdW and 0.16 (18%) in RPBE. On average rev-vdW-DF2 put the 7 from the gas 0.56 eV (77%) too low, the 5 splittings on the surface 0.29 eV (31%) too low and the 3 recombinations 0.28 eV (22%) too high. In rev-vdW-DF2, 29 differences between them of over 0.2 eV (0.87 on average) were 58% off, and 86% had the right sign. So rev-vdW-DF2 missed our pass mark (0.2 eV and 25%, with differences under 50% off and 85% right in sign). RPBE met it. Trends between faces are barely tested. No measured case had a halogen, a precursor or a large ligand, or was on Mo or a silicide.", "A random 162 steps were searched again on PET-MAD alone, about three times as hard and from another seed. In rev-vdW-DF2 its top was over 0.1 eV lower (about 14% of a typical barrier) in 24, and that much higher in 11. Only 10 of the lower ones were converged saddles that lead to the products, and those were at most 0.5 eV lower.", "As a test of the program alone, VASP made r²SCAN+rVV10 single points on the same structures for 1099 steps of smaller fragments without spin. Its barriers differed from our DFT code's by a mean 0.004 eV (0.6% of their mean size), and by at most 0.03."], "outcome": "The top is a saddle that was converged on DFT's forces, with a negative curvature along its mode. DFT relaxations from its two sides gave the structures before and after it. Those could stop at 0.05 eV/Å, so either may be a shelf and no true minimum.", "top_above_the_reactants_eV": {"rev-vdW-DF2": 0.79, "r²SCAN+rVV10": 0.88, "optB88-vdW": 0.81, "RPBE": 1.0, "range": "0.21 eV, 24% of their mean size (0.09 eV without RPBE)"}, "reaction_energy_eV": {"rev-vdW-DF2": -0.55, "r²SCAN+rVV10": -0.52, "optB88-vdW": -0.48, "RPBE": -0.5, "range": "0.07 eV, 14% of their mean size (0.07 eV without RPBE)", "signs": "agree"}, "rates": {"about": "By transition-state theory, at kT/h over the highest in free energy of the top and the two sides, with no tunnelling, diffusion or count of equivalent paths. Where two fragments meet, a constant is per site, and is to be multiplied by both coverages. The adsorbate's atoms vibrate harmonically on a rigid slab, with imaginary modes and those under 50 cm⁻¹ raised to that, which understates the entropy of what is loosely bound.", "°C": [200, 300, 400], "forward": {"rev-vdW-DF2_zero_point_change_to_the_top_eV": -0.2, "rev-vdW-DF2_prefactor_over_the_top_at_300_°C_per_s": "3.2e+12", "log10_rate_constant_per_s": {"rev-vdW-DF2": [6.1, 7.3, 8.1], "r²SCAN+rVV10": [5.2, 6.5, 7.5], "optB88-vdW": [5.9, 7.1, 7.9], "RPBE": [3.9, 5.5, 6.6], "range": [2.2, 1.8, 1.5], "range_without_RPBE": [0.9, 0.8, 0.6]}}, "backward": {"rev-vdW-DF2_zero_point_change_to_the_top_eV": -0.02, "rev-vdW-DF2_prefactor_over_the_top_at_300_°C_per_s": "8.6e+11", "log10_rate_constant_per_s": {"rev-vdW-DF2": [-2.1, 0.4, 2.1], "r²SCAN+rVV10": [-2.7, -0.1, 1.7], "optB88-vdW": [-1.7, 0.7, 2.4], "RPBE": [-3.8, -1.0, 0.9], "range": [2.1, 1.7, 1.5], "range_without_RPBE": [1.0, 0.8, 0.7]}}}, "in_rev-vdW-DF2": {"apart": {"CH3CH(CH3)NCCHN*": "N to 1 Al and 1 Co; C to 1 Al and 2 Co; C to 1 Co; N to 2 Al and 1 Co", "CH3C(CH3)NCCHN*": "N to 1 Co; C to 1 Al and 1 Co; C to 1 Co; N to 1 Al and 2 Co", "H*": "H to 2 Co"}, "along_the_path": {"before": {"eV_against_the_top_on_the_structures_mesh": -0.77, "parting_C5–H6_Å": 1.11, "bonded": "N to 1 Al and 1 Co; C to 1 Al and 2 Co; C to 1 Co; N to 2 Al and 1 Co"}, "top": {"eV_against_the_top_on_the_structures_mesh": 0.0, "parting_C5–H6_Å": 1.45, "bonded": "H to 1 Co; N to 1 Al; C to 1 Al and 2 Co; C to 1 Co; N to 2 Al and 1 Co"}, "after": {"eV_against_the_top_on_the_structures_mesh": -1.13, "parting_C5–H6_Å": 3.79, "bonded": "H to 2 Co; N to 1 Al; C to 1 Al and 2 Co; C to 1 Co; N to 2 Al and 1 Co"}}, "at_the_top": {"bonds_to_the_slab_Å": {"H6–Co(s)": [1.71], "N11–Al(s)": [2.0], "C12–Co(s)": [1.95, 2.31], "C12–Al(s)": [2.26], "C13–Co(s)": [2.03], "N15–Al(s)": [1.91, 1.95], "N15–Co(s)": [2.0]}, "own_bonds_Å": {"C1–C5": 1.51, "C5–C7": 1.52, "C5–N11": 1.37, "N11–C12": 1.41, "C12–C13": 1.45, "C13–N15": 1.37}, "bader_charge_e": -2.17, "bader_charges_e": {"C1": 0.0, "C5": 0.46, "C7": 0.04, "N11": -1.3, "C12": -0.01, "C13": 0.34, "N15": -1.65}, "work_function_eV": {"clean": 5.0, "with_it": 4.17}, "d_band_centre_of_the_bonded_atoms_when_clean_eV": -0.72, "largest_move_of_a_slab_atom_Å": 0.23, "wavenumbers_cm-1": "631i 75 119 153 183 205 214 275 310 328 366 430 449 483 485 549 612 649 816 837 845 924 936 968 997 1068 1144 1168 1191 1200 1303 1336 1350 1375 1408 1417 1434 1445 2925 2928 2983 2998 3010 3024 3031", "structure_Å": "C1 0.00 0.00 3.16; H2 -0.13 1.07 3.39; H3 0.14 -0.55 4.11; H4 0.91 -0.14 2.56; C5 -1.22 -0.56 2.47; H6 -1.40 0.33 1.34; C7 -2.54 -0.28 3.18; H8 -2.50 -0.75 4.18; H9 -3.38 -0.71 2.62; H10 -2.70 0.80 3.30; N11 -1.16 -1.82 1.94; C12 -0.05 -2.54 1.44; C13 -0.16 -3.94 1.79; H14 -0.87 -4.26 2.56; N15 0.65 -4.85 1.16; Co(s) -2.16 0.61 -0.16; Al(s) -1.62 -1.78 0.00; Co(s) 0.96 -1.87 -0.08; Co(s) -0.60 -4.07 -0.18; Al(s) 0.24 -6.43 0.10; Al(s) 2.00 -4.17 0.00"}}, "doubts": ["Some of these results are doubtful; see the notes after them."], "notes_on_the_results": {"doubts": ["CH3CH(CH3)NCCHN* has a moment, but r²SCAN+rVV10 would make the whole slab a magnet. So that method ran without spin, and its energy includes rev-vdW-DF2's change with spin, of -0.01 eV.", "CH3C(CH3)NCCHN* has a moment, but r²SCAN+rVV10 would make the whole slab a magnet. So that method ran without spin, and its energy includes rev-vdW-DF2's change with spin, of -0.00 eV."]}, "run_times": ["a search for a fragment's poses with the learned potential PET-MAD (79 atoms): 549 s on 16 vCPUs (Intel Xeon).", "a search for a step's saddles with the learned potential PET-MAD (79 atoms): 1,103 s on 16 vCPUs (AMD EPYC).", "rev-vdW-DF2 search for a saddle and its ends in our DFT code, with the learned potential PET-MAD choosing the steps, 2 runs (79 atoms): 555 to 895 s each on 16 vCPUs (Intel Xeon).", "rev-vdW-DF2 relaxation of a slab in our DFT code (64 atoms): 17 s on 16 vCPUs (AMD EPYC).", "rev-vdW-DF2 single point on a slab in our DFT code, with a search for lower electronic states, 3 runs (64 to 79 atoms): 11 to 584 s each on 16 vCPUs (AMD EPYC).", "r²SCAN+rVV10 single point on a slab in our DFT code, with a search for lower electronic states, 2 runs (64 to 79 atoms): 66 to 260 s each on 16 vCPUs (AMD EPYC, Intel Xeon).", "optB88-vdW single point on a slab in our DFT code, with a search for lower electronic states, 2 runs (64 to 79 atoms): 23 to 48 s each on 16 vCPUs (AMD EPYC, Intel Xeon).", "RPBE single point on a slab in our DFT code, with a search for lower electronic states, 2 runs (64 to 79 atoms): 18 to 23 s each on 16 vCPUs (AMD EPYC).", "searches for saddles and their ends with a learned potential, and not DFT (79 atoms): 19 s on one shared H100.", "rev-vdW-DF2 force constants of an adsorbate by finite differences in our DFT code, 3 runs (79 atoms): 251 to 321 s each on 16 vCPUs (AMD EPYC)."]}